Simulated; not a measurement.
{"series": "exchange with a surface group, as the reaction changes (crystal: AlN; face: (0001); cover of the other sites: H; other atom's group: H; at a surface Al atom, with one top atom in four uncovered)", "what_changes": "the reaction", "about": "These values are gathered from the members' own records, and the series may have further members that aren't given here. A pair of members is compared in the methods that have both. The methods disagree on it if two put it in opposite orders, each by more than any stated margin, and it's otherwise too close to tell if one is within that margin. Signs are counted likewise. A percentage is null where the mean size is within the margin. Agreement between methods doesn't show that they're right.", "quantities": [{"quantity": "the barrier from the lowest earlier minimum on the surface to the saddle, in eV"}, {"quantity": "the largest rise on the whole way from the reactants to the products, any desorption included, in eV"}, {"quantity": "the saddle's energy from the gas, in eV"}, {"quantity": "the adsorption energy, in eV", "methods_and_checks": ["Plane-wave PAW DFT on slabs in the DFT code, with no zero-point terms. A learned potential proposed the structures, r²SCAN+rVV10 converged them, and any other method is a single point on those. This sort of step hasn't been checked against measurements. Where 17 of our saddles' energies from the gas were set against experiments, mostly for small molecules on silicon and metals, r²SCAN+rVV10 was off by 0.38 eV on average (70% of their mean size), and too low in 16. On the same structures the error was 0.30 eV (55%) in rev-vdW-DF2, 0.28 eV (51%) in RPBE. RPBE has no dispersion term, so can put a state that dispersion binds, as it does a large adsorbed molecule, far too high. The methods' agreement is therefore also counted without it."], "members": [{"member": "Al(CH₃)₃(g) + NH₂* → NH(Al(CH₃)₂)* + CH₄(g)", "note": "Its own record lists a doubt. A deeper minimum, in which a bond had already parted, isn't counted.", "r²SCAN+rVV10": -1.84, "HSE06-D3(BJ)": -1.99, "rev-vdW-DF2": -1.61, "RPBE": -0.65, "ωB97M-V": -1.8}, {"member": "Ga(CH₃)₃(g) + NH₂* → NH(Ga(CH₃)₂)* + CH₄(g)", "note": "Its own record lists a doubt.", "r²SCAN+rVV10": -0.53, "HSE06-D3(BJ)": -0.66, "rev-vdW-DF2": -0.45, "RPBE": 0.29, "ωB97M-V": -0.56}, {"member": "GeH₄(g) + NH₂* → NH(GeH₃)* + H₂(g)", "note": "Its own record lists a doubt.", "r²SCAN+rVV10": -0.83, "HSE06-D3(BJ)": -0.94, "rev-vdW-DF2": -0.77, "RPBE": -0.25, "ωB97M-V": -0.88}, {"member": "H₂(g) + C₂H₅* → H* + C₂H₆(g)", "note": "Its own record lists a doubt.", "r²SCAN+rVV10": -0.4, "HSE06-D3(BJ)": -0.42, "rev-vdW-DF2": -0.32, "RPBE": -0.11, "ωB97M-V": -0.41}, {"member": "H₂O(g) + H* → OH* + H₂(g)", "note": "Its own record lists a doubt. Its path starts with one bond already parted, for which no saddle was located.", "r²SCAN+rVV10": -2.21, "HSE06-D3(BJ)": -2.13, "rev-vdW-DF2": -1.97, "RPBE": -1.48, "ωB97M-V": -2.16}, {"member": "Mg(C₅H₅)₂(g) + NH₂* → NH(MgC₅H₅)* + C₅H₆(g)", "note": "Its own record lists a doubt. Its barrier is out of a deeper well, in which a ligand has passed to the surface.", "r²SCAN+rVV10": -1.22, "HSE06-D3(BJ)": -1.39, "rev-vdW-DF2": -1.1, "RPBE": 0.04, "ωB97M-V": -1.31}, {"member": "NH₃(g) + Cl* → NH₂* + HCl(g)", "r²SCAN+rVV10": -2.8, "HSE06-D3(BJ)": -2.8, "rev-vdW-DF2": -2.58, "RPBE": -2.0, "ωB97M-V": -2.78}, {"member": "NH₃(g) + C₂H₅* → NH₂* + C₂H₆(g)", "note": "Its own record lists a doubt.", "r²SCAN+rVV10": -2.56, "HSE06-D3(BJ)": -2.55, "rev-vdW-DF2": -2.35, "RPBE": -1.79, "ωB97M-V": -2.55}, {"member": "NH₃(g) + H* → NH₂* + H₂(g)", "r²SCAN+rVV10": -2.74, "HSE06-D3(BJ)": -2.74, "rev-vdW-DF2": -2.52, "RPBE": -1.97, "ωB97M-V": -2.73}], "agreement": {"margin": 0.03, "all methods but RPBE": {"on_each_member's_sign": {"agree": 9, "disagree": 0}, "on_each_pair's_order": {"agree": 36, "disagree": 0}}, "all methods": {"on_each_member's_sign": {"agree": 7, "disagree": 2}, "on_each_pair's_order": {"agree": 32, "disagree": 3, "too_close_to_tell": 1}}, "HSE06-D3(BJ) against r²SCAN+rVV10": {"on_each_member's_sign": {"agree": 9, "disagree": 0}, "on_each_pair's_order": {"agree": 36, "disagree": 0}, "mean_difference": -0.0544, "mean_absolute_difference_as_percent_of_the_mean_size": 4.4, "mean_absolute_difference_in_changes_between_members_as_percent_of_their_mean_size": 8.9}, "rev-vdW-DF2 against r²SCAN+rVV10": {"on_each_member's_sign": {"agree": 9, "disagree": 0}, "on_each_pair's_order": {"agree": 36, "disagree": 0}, "mean_difference": 0.162, "mean_absolute_difference_as_percent_of_the_mean_size": 9.6, "mean_absolute_difference_in_changes_between_members_as_percent_of_their_mean_size": 7.5}, "ωB97M-V against r²SCAN+rVV10": {"on_each_member's_sign": {"agree": 9, "disagree": 0}, "on_each_pair's_order": {"agree": 36, "disagree": 0}, "mean_difference": -0.00556, "mean_absolute_difference_as_percent_of_the_mean_size": 2.0, "mean_absolute_difference_in_changes_between_members_as_percent_of_their_mean_size": 4.6}, "RPBE against r²SCAN+rVV10": {"on_each_member's_sign": {"agree": 7, "disagree": 2}, "on_each_pair's_order": {"agree": 32, "disagree": 3, "too_close_to_tell": 1}, "mean_difference": 0.801, "mean_absolute_difference_as_percent_of_the_mean_size": 47.7, "mean_absolute_difference_in_changes_between_members_as_percent_of_their_mean_size": 28.6}}}, {"quantity": "the reaction energy, in eV", "methods_and_checks": ["Plane-wave PAW DFT on slabs in the DFT code, with no zero-point terms. A learned potential proposed the structures, r²SCAN+rVV10 converged them, and any other method is a single point on those. This sort of step hasn't been checked against measurements. Where 17 of our saddles' energies from the gas were set against experiments, mostly for small molecules on silicon and metals, r²SCAN+rVV10 was off by 0.38 eV on average (70% of their mean size), and too low in 16. On the same structures the error was 0.30 eV (55%) in rev-vdW-DF2, 0.28 eV (51%) in RPBE. RPBE has no dispersion term, so can put a state that dispersion binds, as it does a large adsorbed molecule, far too high. The methods' agreement is therefore also counted without it."], "members": [{"member": "Al(CH₃)₃(g) + NH₂* → NH(Al(CH₃)₂)* + CH₄(g)", "note": "Its own record lists a doubt. A deeper minimum, in which a bond had already parted, isn't counted.", "r²SCAN+rVV10": -1.7, "HSE06-D3(BJ)": -1.81, "rev-vdW-DF2": -1.59, "RPBE": -1.13, "ωB97M-V": -1.68}, {"member": "AlCl₃(g) + NH₂* → NH(AlCl₂)* + HCl(g)", "note": "Its own record lists a doubt.", "r²SCAN+rVV10": -0.61, "HSE06-D3(BJ)": -0.8, "rev-vdW-DF2": -0.49, "RPBE": 0.1, "ωB97M-V": -0.66}, {"member": "Ga(CH₃)₃(g) + NH₂* → NH(Ga(CH₃)₂)* + CH₄(g)", "note": "Its own record lists a doubt.", "r²SCAN+rVV10": -1.33, "HSE06-D3(BJ)": -1.41, "rev-vdW-DF2": -1.22, "RPBE": -0.73, "ωB97M-V": -1.28}, {"member": "Ga(C₂H₅)₃(g) + NH₂* → NH(Ga(C₂H₅)₂)* + C₂H₆(g)", "note": "Its own record lists a doubt.", "r²SCAN+rVV10": -1.6, "HSE06-D3(BJ)": -1.73, "rev-vdW-DF2": -1.47, "RPBE": -0.77, "ωB97M-V": -1.59}, {"member": "GaCl₃(g) + NH₂* → NH(GaCl₂)* + HCl(g)", "note": "Its own record lists a doubt.", "r²SCAN+rVV10": -0.65, "HSE06-D3(BJ)": -0.79, "rev-vdW-DF2": -0.5, "RPBE": 0.12, "ωB97M-V": -0.67}, {"member": "GeH₄(g) + NH₂* → NH(GeH₃)* + H₂(g)", "note": "Its own record lists a doubt.", "r²SCAN+rVV10": 0.1, "HSE06-D3(BJ)": 0.04, "rev-vdW-DF2": 0.13, "RPBE": 0.55, "ωB97M-V": 0.11}, {"member": "H₂(g) + Cl* → H* + HCl(g)", "r²SCAN+rVV10": 1.64, "HSE06-D3(BJ)": 1.6, "rev-vdW-DF2": 1.54, "RPBE": 1.28, "ωB97M-V": 1.6}, {"member": "H₂(g) + C₂H₅* → H* + C₂H₆(g)", "note": "Its own record lists a doubt.", "r²SCAN+rVV10": 0.15, "HSE06-D3(BJ)": 0.17, "rev-vdW-DF2": 0.08, "RPBE": -0.53, "ωB97M-V": 0.18}, {"member": "H₂O(g) + H* → OH* + H₂(g)", "note": "Its own record lists a doubt.", "r²SCAN+rVV10": -1.79, "HSE06-D3(BJ)": -1.6, "rev-vdW-DF2": -1.65, "RPBE": -1.35, "ωB97M-V": -1.7}, {"member": "In(CH₃)₃(g) + NH₂* → NH(In(CH₃)₂)* + CH₄(g)", "note": "Its own record lists a doubt.", "r²SCAN+rVV10": -1.47, "HSE06-D3(BJ)": -1.55, "rev-vdW-DF2": -1.34, "RPBE": -0.83, "ωB97M-V": -1.41}, {"member": "Mg(C₅H₅)₂(g) + NH₂* → NH(MgC₅H₅)* + C₅H₆(g)", "note": "Its own record lists a doubt. Its barrier is out of a deeper well, in which a ligand has passed to the surface.", "r²SCAN+rVV10": -0.09, "HSE06-D3(BJ)": -0.28, "rev-vdW-DF2": -0.16, "RPBE": 0.02, "ωB97M-V": -0.19}, {"member": "NH₃(g) + Cl* → NH₂* + HCl(g)", "r²SCAN+rVV10": 0.08, "HSE06-D3(BJ)": 0.13, "rev-vdW-DF2": 0.07, "RPBE": 0.17, "ωB97M-V": 0.1}, {"member": "NH₃(g) + C₂H₅* → NH₂* + C₂H₆(g)", "note": "Its own record lists a doubt.", "r²SCAN+rVV10": -1.41, "HSE06-D3(BJ)": -1.3, "rev-vdW-DF2": -1.38, "RPBE": -1.65, "ωB97M-V": -1.32}, {"member": "NH₃(g) + H* → NH₂* + H₂(g)", "r²SCAN+rVV10": -1.56, "HSE06-D3(BJ)": -1.47, "rev-vdW-DF2": -1.46, "RPBE": -1.11, "ωB97M-V": -1.5}, {"member": "SiH₄(g) + NH₂* → NH(SiH₃)* + H₂(g)", "note": "Its own record lists a doubt.", "r²SCAN+rVV10": -0.47, "HSE06-D3(BJ)": -0.51, "rev-vdW-DF2": -0.4, "RPBE": 0.04, "ωB97M-V": -0.47}], "agreement": {"margin": 0.03, "all methods but RPBE": {"on_each_member's_sign": {"agree": 15, "disagree": 0}, "on_each_pair's_order": {"agree": 95, "disagree": 7, "too_close_to_tell": 3}}, "all methods": {"on_each_member's_sign": {"agree": 10, "disagree": 4, "too_close_to_tell": 1}, "on_each_pair's_order": {"agree": 80, "disagree": 22, "too_close_to_tell": 3}}, "HSE06-D3(BJ) against r²SCAN+rVV10": {"on_each_member's_sign": {"agree": 15, "disagree": 0}, "on_each_pair's_order": {"agree": 99, "disagree": 4, "too_close_to_tell": 2}, "mean_difference": -0.04, "mean_absolute_difference_as_percent_of_the_mean_size": 10.4, "mean_absolute_difference_in_changes_between_members_as_percent_of_their_mean_size": 12.0}, "rev-vdW-DF2 against r²SCAN+rVV10": {"on_each_member's_sign": {"agree": 15, "disagree": 0}, "on_each_pair's_order": {"agree": 99, "disagree": 2, "too_close_to_tell": 4}, "mean_difference": 0.058, "mean_absolute_difference_as_percent_of_the_mean_size": 9.4, "mean_absolute_difference_in_changes_between_members_as_percent_of_their_mean_size": 8.9}, "ωB97M-V against r²SCAN+rVV10": {"on_each_member's_sign": {"agree": 15, "disagree": 0}, "on_each_pair's_order": {"agree": 102, "disagree": 0, "too_close_to_tell": 3}, "mean_difference": 0.0153, "mean_absolute_difference_as_percent_of_the_mean_size": 4.4, "mean_absolute_difference_in_changes_between_members_as_percent_of_their_mean_size": 5.6}, "RPBE against r²SCAN+rVV10": {"on_each_member's_sign": {"agree": 10, "disagree": 4, "too_close_to_tell": 1}, "on_each_pair's_order": {"agree": 84, "disagree": 17, "too_close_to_tell": 4}, "mean_difference": 0.326, "mean_absolute_difference_as_percent_of_the_mean_size": 50.9, "mean_absolute_difference_in_changes_between_members_as_percent_of_their_mean_size": 45.8}}}]}